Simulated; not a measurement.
{"formula": "KSmP2S7", "space_group": "P2_1/c", "property": "electric field gradients and quadrupole couplings", "method": {"name": "r²SCAN", "program": "our DFT code", "known_error": "In our tests on 74 crystals, 83 quadrupole couplings of various elements lay typically 10% from the measured ones, and within 25% four times in five, though small ones can be far off."}, "notes": ["The gradients are for atoms at rest. Vzz is the tensor's principal value of largest size. A coupling is the size of eQVzz/h, for the isotope's tabulated quadrupole moment Q (Stone, IAEA, INDC(NDS)-0833, 2021). A site's number counts its element's sites in the structure's order.", "Any hyperfine field from the 4f moments of Sm is left out.", "The remaining notes are on the crystal's structure and ground state.", "Sm is calculated as trivalent, with its 4f electrons held in the core, so their moment and levels are left out. Its PAW file is pslibrary's, regenerated with an added f projector that was set by agreement with VASP.", "Sm's empty 4f level may really lie below the conduction band, and narrow the gap.", "The gap in r²SCAN is usually too narrow, unless a real 4f level lies inside it."], "caution": "Some of these results are doubtful; see the notes after them.", "structure": {"cell": {"a": 9.716, "b": 12.418, "c": 9.049, "beta": 90.19}, "sites": [["K", "4e", 0.1058, 0.192, 0.1301], ["Sm", "4e", 0.3581, 0.6427, 0.6075], ["P", "4e", 0.2248, 0.6031, 0.9776], ["P", "4e", 0.3162, 0.0353, 0.8025], ["S", "4e", 0.1286, 0.7083, 0.1117], ["S", "4e", 0.1317, 0.5562, 0.7904], ["S", "4e", 0.1668, 0.5264, 0.4307], ["S", "4e", 0.2522, 0.0509, 0.5788], ["S", "4e", 0.3507, 0.1921, 0.8531], ["S", "4e", 0.409, 0.6707, 0.9257], ["S", "4e", 0.4871, 0.5576, 0.3212]], "relaxed_in": "r²SCAN", "starting_structure": "a measured one from the Crystallography Open Database"}, "values": {"sites": {"K": {"Vzz_1e21_V_per_m2": 0.37, "asymmetry": 0.96, "Vzz_axis": "at 83° to its shortest bond (to S)", "isotope": "39K", "quadrupole_coupling_size_MHz": 0.533, "highest_NQR_line_MHz": 0.305}, "Sm": {"Vzz_1e21_V_per_m2": null}, "P1": {"Vzz_1e21_V_per_m2": 3.41, "asymmetry": 0.53}, "P2": {"Vzz_1e21_V_per_m2": 2.66, "asymmetry": 0.19}, "S1": {"Vzz_1e21_V_per_m2": 18.2, "asymmetry": 0.11, "isotope": "33S", "quadrupole_coupling_size_MHz": 30.6, "highest_NQR_line_MHz": 15.3}, "S2": {"Vzz_1e21_V_per_m2": 17.9, "asymmetry": 0.06, "isotope": "33S", "quadrupole_coupling_size_MHz": 30.0, "highest_NQR_line_MHz": 15.0}, "S3": {"Vzz_1e21_V_per_m2": 18.0, "asymmetry": 0.23, "isotope": "33S", "quadrupole_coupling_size_MHz": 30.2, "highest_NQR_line_MHz": 15.2}, "S4": {"Vzz_1e21_V_per_m2": -20.6, "asymmetry": 0.65, "isotope": "33S", "quadrupole_coupling_size_MHz": 34.6, "highest_NQR_line_MHz": 18.5}, "S5": {"Vzz_1e21_V_per_m2": 18.3, "asymmetry": 0.27, "isotope": "33S", "quadrupole_coupling_size_MHz": 30.8, "highest_NQR_line_MHz": 15.6}, "S6": {"Vzz_1e21_V_per_m2": 17.1, "asymmetry": 0.2, "isotope": "33S", "quadrupole_coupling_size_MHz": 28.6, "highest_NQR_line_MHz": 14.4}, "S7": {"Vzz_1e21_V_per_m2": 17.7, "asymmetry": 0.11, "isotope": "33S", "quadrupole_coupling_size_MHz": 29.7, "highest_NQR_line_MHz": 14.9}}}, "ground_state": {"method": "r²SCAN", "program": "our DFT code", "energy_above_hull_meV_per_atom": 0, "magnetic_order_without_4f_moments": "none"}, "notes_on_the_results": {"notes": ["In 10²¹ V/m², Vzz comes out as −6.86 (asymmetry 0.80) at Sm. That isn't given as a value, since the 4f electrons are frozen as a round shell, which leaves out their own gradient.", "Where the asymmetry is near 1, Vzz's sign and axis say little."]}, "run_times": {"this_property": ["Our DFT code, r²SCAN single point with electric field gradients (44 atoms, 36 k-points): 25 s on 16 vCPUs (AMD EPYC)."]}}